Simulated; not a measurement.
{"formula": "La2ZnPtO6", "space_group": "C2/m", "property": "refractive index and optical absorption", "method": {"name": "r²SCAN by independent particles, moved to HSE06's gap, without excitons, local fields, phonons or spin–orbit coupling", "program": "dft", "known_error": "In our tests on 54 crystals with direct gaps over 1.2 eV, it missed the refractive index measured below the gap by 3% on average, while Abbe numbers were about a quarter too high, and absorption near the edge was often only half the measured."}, "notes": ["If p, d or f levels of Pt form a band edge, spin–orbit coupling mixes them, which can brighten a weak or forbidden transition, though not one that parity forbids. r²SCAN misplaces the f levels of La, so the transitions from or to them are unreliable.", "If this gap lies between the filled and the empty d levels of Pt, excitations within that shell can absorb light far below it.", "The onsets share the error of HSE06's gap. We have no test on such crystals, and in our tests on nine compounds of Pd, Pt or Ir without moments, none an oxide, fluoride or chloride, HSE06 missed the measured gap by 0.3 eV on average, either way.", "Coordinates of k are in the reciprocal axes of the conventional cell.", "The remaining notes are on the crystal's structure and ground state.", "The gap of an oxide of Zn, Cd, In or tetravalent Sn in r²SCAN is often half the real one."], "structure": {"cell": {"a": 9.776, "b": 5.549, "c": 5.687, "beta": 125.5}, "sites": [["La", "4i", 0.2498, 0, 0.7387], ["Zn", "2a", 0, 0, 0], ["Pt", "2d", 0, 0.5, 0.5], ["O", "4i", 0.2539, 0, 0.1613], ["O", "8j", 0.0546, 0.2518, 0.307]], "relaxed_in": "r²SCAN", "starting_structure": "a calculated one from the Alexandria database"}, "values": {"refractive_index_at_long_wavelengths": 2.3, "electronic_permittivity": 5.29, "refractive_index_at_589_nm": 2.38, "refractive_index_at_589_nm_by_polarisation": {"along b": 2.35, "at 55° from a": 2.36, "at 20° from c": 2.42}, "birefringence_at_long_wavelengths": 0.067, "birefringence_at_589_nm": 0.076, "abbe_number": 22, "onset_of_direct_absorption_at_1_per_μm_eV": 3.82, "onset_above_band_gap_eV": 0.46, "onset_of_direct_absorption_at_10_per_μm_eV": 4.1, "direct_absorption_at_589_nm_per_μm": 0, "efficiency_of_an_ideal_solar_cell_0.5_μm_thick_by_direct_absorption_percent": 0.3}, "ground_state": {"method": "r²SCAN", "program": "dft", "energy_above_hull_meV_per_atom": 12, "magnetic_order": "none"}, "notes_on_the_results": {"notes": ["Every transition is moved up by 1.25 eV, which makes the least direct gap 3.36 eV, as in HSE06. That is also its band gap.", "The transition across r²SCAN's least direct gap, at the zone-boundary point k = (1, 0, 0), is forbidden or nearly so: its Kane energy 2|p|²/m is under 0.01 eV. No transition at that point up to 3.0 eV higher has a mean Kane energy of 1 eV.", "Direct absorption that is under 1 per μm, but can still matter in a thick piece, begins at the least direct gap of 3.36 eV.", "The polarisations' onsets lie close together: their spread, from where one reaches 1 per μm to where all do, is 0.07 eV.", "Up to 10 eV, the mean ε₂, smoothed by 0.1 eV, has peaks of 7.9 at 5.3 eV, 5.3 at 7.9 eV and 5.9 at 9.5 eV.", "The remaining notes are on the crystal's structure and ground state.", "The crystal lies 12 meV per atom above another structure of this formula, one built by analogy with a form of Pr₂ZnPtO₆, in space group P2_1/c."]}, "run_times": {"this_property": ["HSE06 single point (10 atoms, 4×4×4 k-mesh): 7 s on 16 vCPUs (AMD EPYC).", "r²SCAN single point with independent-particle optics (10 atoms, 5×5×5 k-mesh, 102 bands, k·p interpolation between the k-points): 80 s on 4 vCPUs (Intel Xeon).", "r²SCAN single point with independent-particle optics (10 atoms, 5×5×5 k-mesh, 1 k-point for the optics, 44 empty bands): 23 s on 4 vCPUs (Intel Xeon).", "Together these used 8.7 vCPU-minutes."]}}